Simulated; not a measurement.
{"series": "Core levels after adsorption of NHx on bare CoSi₂(111), ending in a Si–Co–Si trilayer", "what_changes": "the number of H", "about": "These values are gathered from the members' own records, and the series may have further members that aren't given here. A pair of members is compared in the methods that have both. The methods disagree on it if two put it in opposite orders, each by more than any stated margin, and it's otherwise too close to tell if one is within that margin. Signs are counted likewise. A percentage is null where the mean size is within the margin. Agreement between methods doesn't show that they're right.", "quantities": [{"quantity": "N 1s binding energy from the Fermi level, in eV", "methods_and_checks": ["Plane-wave PAW DFT in VASP 6.6.1, as the difference of total energies with and without a core hole, corrected on a surface for the hole's periodic images. Each functional takes the same structure, which r²SCAN+rVV10 in our DFT code relaxed, mostly from a learned potential's proposal. Each element's binding energies are tied to one measured line, so the functionals' agreement on their size shows little, and it's their changes between members that test them. The runs have a frozen core, and on our test molecules r²SCAN's 2p shifts of Al, Si, P and S were on average 6 to 7% larger than all-electron PySCF's, by up to 0.6 eV, and some metals' were off by as large a share or more. A small shift whose initial- and final-state parts nearly cancel can be off by a larger one. A member with unlike atoms of an element gives the sort that its note names. Unless the quantity names an element, that atom can be of another element from one member to the next, as the one that binds comes first. Outside metals each face has its own zero, its vacuum level, so a change of binding energy between faces includes that of their potentials, and spectra wouldn't show it as it stands. Members can differ in their site and coverage, and their own records have the known errors."], "members": [{"member": "N", "note": "1s of N, bonded to 3 Si of the surface; its sort is unchecked against measurements", "r²SCAN": 396.52, "RPBE": 396.59, "PBEsol": 396.82}, {"member": "NH", "note": "1s of N in NH, bonded to H, and to 3 Si of the surface; its sort is unchecked against measurements", "r²SCAN": 398.18, "RPBE": 398.16, "PBEsol": 398.33}, {"member": "NH2", "note": "1s of N in NH2, bonded to 2 H, and to Si and Co of the surface; its sort is unchecked against measurements", "r²SCAN": 398.71, "RPBE": 398.74, "PBEsol": 398.83}, {"member": "NH3", "note": "1s of N in NH3, bonded to 3 H, and to Si of the surface; its sort is unchecked against measurements", "r²SCAN": 401.28, "RPBE": 401.21, "PBEsol": 401.17}], "agreement": {"margin": 0.1, "all methods": {"on_each_member's_sign": {"agree": 4, "disagree": 0}, "on_each_pair's_order": {"agree": 6, "disagree": 0}}, "RPBE against r²SCAN": {"on_each_member's_sign": {"agree": 4, "disagree": 0}, "on_each_pair's_order": {"agree": 6, "disagree": 0}, "mean_difference": 0.0025, "mean_absolute_difference_as_percent_of_the_mean_size": 0.0, "mean_absolute_difference_in_changes_between_members_as_percent_of_their_mean_size": 3.2}, "PBEsol against r²SCAN": {"on_each_member's_sign": {"agree": 4, "disagree": 0}, "on_each_pair's_order": {"agree": 6, "disagree": 0}, "mean_difference": 0.115, "mean_absolute_difference_as_percent_of_the_mean_size": 0.0, "mean_absolute_difference_in_changes_between_members_as_percent_of_their_mean_size": 8.5}}}, {"quantity": "shift from the substrate's own line, of a surface atom that the species has changed, in eV", "methods_and_checks": ["Plane-wave PAW DFT in VASP 6.6.1, as the difference of total energies with and without a core hole, corrected on a surface for the hole's periodic images. Each functional takes the same structure, which r²SCAN+rVV10 in our DFT code relaxed, mostly from a learned potential's proposal. Each element's binding energies are tied to one measured line, so the functionals' agreement on their size shows little, and it's their changes between members that test them. The runs have a frozen core, and on our test molecules r²SCAN's 2p shifts of Al, Si, P and S were on average 6 to 7% larger than all-electron PySCF's, by up to 0.6 eV, and some metals' were off by as large a share or more. A small shift whose initial- and final-state parts nearly cancel can be off by a larger one. A member with unlike atoms of an element gives the sort that its note names. Unless the quantity names an element, that atom can be of another element from one member to the next, as the one that binds comes first. Outside metals each face has its own zero, its vacuum level, so a change of binding energy between faces includes that of their potentials, and spectra wouldn't show it as it stands. Members can differ in their site and coverage, and their own records have the known errors."], "members": [{"member": "N", "note": "2p3/2 of surface Si bonded to 2 Co, and to N of the species; its sort is unchecked against measurements", "r²SCAN": -0.04, "RPBE": -0.07, "PBEsol": -0.01}, {"member": "NH", "note": "2p3/2 of surface Si bonded to 2 Co and 2 Si, and to N of the species; its sort is unchecked against measurements", "r²SCAN": 0.01, "RPBE": 0.0, "PBEsol": 0.05}, {"member": "NH2", "note": "2p3/2 of surface Co bonded to 7 Si, and to N of the species; its sort is unchecked against measurements", "r²SCAN": -0.2, "RPBE": -0.21, "PBEsol": -0.18}, {"member": "NH3", "note": "2p3/2 of surface Si bonded to 3 Co and 3 Si, and to N of the species; its sort is unchecked against measurements", "r²SCAN": 0.19, "RPBE": 0.15, "PBEsol": 0.16}], "agreement": {"margin": 0.1, "all methods": {"on_each_member's_sign": {"agree": 2, "disagree": 0, "too_close_to_tell": 2}, "on_each_pair's_order": {"agree": 5, "disagree": 0, "too_close_to_tell": 1}}, "RPBE against r²SCAN": {"on_each_member's_sign": {"agree": 2, "disagree": 0, "too_close_to_tell": 2}, "on_each_pair's_order": {"agree": 5, "disagree": 0, "too_close_to_tell": 1}, "mean_difference": -0.0225, "mean_absolute_difference_as_percent_of_the_mean_size": 20.5, "mean_absolute_difference_in_changes_between_members_as_percent_of_their_mean_size": 9.0}, "PBEsol against r²SCAN": {"on_each_member's_sign": {"agree": 2, "disagree": 0, "too_close_to_tell": 2}, "on_each_pair's_order": {"agree": 5, "disagree": 0, "too_close_to_tell": 1}, "mean_difference": 0.015, "mean_absolute_difference_as_percent_of_the_mean_size": 27.3, "mean_absolute_difference_in_changes_between_members_as_percent_of_their_mean_size": 18.0}}}]}